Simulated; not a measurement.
{"material": "amorphous SiO₂/largely crystalline HfO₂ with an oxide layer of 75% Sc and 25% Be", "family": "dipole layers between amorphous silica and largely crystalline hafnia", "design": {"dopant": "Be", "codopant": "Sc", "share": 75}, "added_cations_1e14_per_cm2": {"Be": 1.81, "Sc": 5.44}, "method": "Learned potentials made this structure. NEP89 quenched the two films, and PET-MAD relaxed them, and then, with every mass set to 25 u, melted the middle of the stack at 5000 K, held it at 3200 K for 4.5 ps, cooled it to 1400 K in 9 ps and then to 100 K, and relaxed it. r²SCAN at 500 eV (PAW, Γ point, dipole correction) then relaxed it for up to 12 steps, towards 0.12 eV/Å. Atoms tagged 0 stayed where the potentials put them, and those tagged 2 moved as one body. The undoped stacks' and crystalline oxides' values were calculated beforehand in the DFT code, with the same PAW files. A threshold shift is the vacuum step of a blank, which is the same stack with a layer of HfO₂, less this stack's.", "check_against_measurements": "This method missed its check: for six elements, differences between mean shifts were 0.32 V off, where 0.25 was allowed and predicting no change gives 0.44. That supports a large change's direction, and not its size. The other quantities are unchecked. No measured shift was compared for Be. Measured with Sc alone, in other stacks: −0.05 V for a whole film of its oxide, with fixed charge taken out (Adachi et al., ECS Transactions 11(4), 157, 2007).", "limits": "There is no silicon channel, gate metal or fixed charge, and the layer was put at the interface by hand. The potentials have no explicit long-range electrostatics. PET-MAD's energies favour large dipoles more than r²SCAN's do, so it probably exaggerates differences between layers. The slab's free faces can set its gap. The melt's height is fixed by an assumed volume for each oxide, which the added thickness mostly repeats.", "note": "This is one small glass. Its step scatters from glass to glass by 0.6 to 1.2 V, depending on the layer, so only the mean of many is a prediction. A state's shares are as the DFT code divides it among the atoms, and another division would give other shares.", "zero_of_the_shifts": "The blank only adds HfO₂ to HfO₂, which should shift nothing, yet its vacuum step lies 0.26 ± 0.05 V from that of the stack with no layer, for an unknown cause. So the zero of these shifts is unsure by about that much, and those from the blank were mostly more negative than the measured ones. This layer's mean shift is negative from the blank and positive from the stack with no layer, so the calculation doesn't show which way it moves a threshold.", "threshold_shift_of_all_cells_V": {"mean": -0.103, "standard_error": 0.061, "cells": 128, "mean_from_the_stack_with_no_layer": 0.162}, "r2SCAN": {"vacuum_step_hafnia_less_silica_eV": -1.374, "slab_gap_eV": 4.368, "highest_filled_state_shares": {"O": 0.95, "Si": 0.0, "Hf": 0.05, "Sc": 0.0, "Be": 0.0}, "lowest_empty_state_shares": {"O": 0.37, "Si": 0.01, "Hf": 0.17, "Sc": 0.45, "Be": 0.01}, "threshold_shift_V": -0.306, "largest_force_left_eV_per_angstrom": 0.099, "dopants": {"Be": {"effective_coordination_number": 3.44, "oxygen_bond_angstrom": 1.58, "share_of_its_oxygens_on_Si": 0.43, "share_of_its_oxygens_on_Hf": 0.71}, "Sc": {"effective_coordination_number": 4.53, "oxygen_bond_angstrom": 2.066, "share_of_its_oxygens_on_Si": 0.43, "share_of_its_oxygens_on_Hf": 0.57}}, "Si_O_Si_bridges": 43, "oxygens_on_one_Si": 10, "O_O_bonds": 0}, "structure_from_the_learned_potentials": {"cell_angstrom": [10.5, 10.5, 29.0], "elements": "O O Si O O Si O Si Si O O O Si O O O O O O O O O O Si O O O O O Si Si O Si Si O O O O Si O O O O Si Si O Si Si Si O O Si Si O Si O O O Si O O O Si O Si O O Si O O O Si O O Hf O O O Hf O Hf O O O O O O Hf O O Hf O O O O O Hf O Hf O Hf O Hf O Hf Hf O Hf Hf Hf O Hf O O Hf O O Hf O Hf O Hf O O O O O O O O Hf Hf O Hf O O O O Hf O Hf O O O O O Sc O Sc O Be Be Sc Sc O Sc O O O Sc O O O", "tags": "1011100100000111101111000110011001011110001000101000001011010010000110101212212112111221121111211222112222122221212121221122122111121112222112121111111111111111111", "positions_angstrom": [[7.901, 7.527, 13.877], [4.267, 9.809, 9.029], [2.185, 0.153, 11.836], [6.997, 2.598, 14.222], [0.847, 0.696, 12.509], [1.011, 0.326, 6.982], [6.202, 9.382, 7.109], [7.276, 10.461, 12.274], [4.406, 6.244, 7.451], [1.91, 1.123, 5.88], [3.037, 5.492, 7.841], [6.726, 3.792, 5.421], [10.164, 8.204, 6.869], [1.208, 6.516, 10.146], [8.388, 0.372, 13.367], [4.44, 8.503, 14.652], [8.381, 3.102, 11.911], [7.624, 4.59, 7.839], [2.087, 9.347, 10.784], [5.961, 10.261, 13.297], [3.303, 10.358, 13.02], [2.833, 1.055, 10.578], [8.337, 10.475, 8.099], [10.288, 6.881, 9.411], [7.386, 8.302, 9.148], [2.139, 4.116, 9.629], [7.697, 9.087, 11.567], [5.408, 3.419, 7.703], [9.9, 5.67, 8.405], [4.549, 9.333, 13.294], [7.022, 6.204, 13.943], [10.489, 1.35, 7.687], [3.357, 1.663, 6.407], [2.284, 5.389, 10.636], [8.288, 2.269, 6.768], [1.901, 4.704, 12.045], [3.806, 6.046, 10.922], [0.146, 6.327, 13.126], [7.695, 7.79, 10.611], [9.252, 4.658, 5.917], [2.946, 2.609, 7.688], [0.332, 9.541, 6.256], [6.507, 6.755, 10.988], [2.288, 4.052, 8.017], [7.985, 3.82, 6.449], [8.599, 2.178, 9.403], [7.603, 2.507, 10.639], [4.647, 9.438, 7.488], [2.781, 10.241, 9.57], [0.233, 6.815, 6.234], [1.908, 10.267, 8.206], [6.268, 4.406, 8.692], [8.918, 1.454, 8.006], [4.84, 5.424, 6.085], [1.475, 5.48, 13.389], [10.433, 8.205, 8.483], [4.671, 8.341, 11.997], [6.529, 3.64, 10.1], [7.622, 9.087, 7.763], [9.15, 7.08, 10.561], [4.16, 0.255, 6.635], [5.475, 5.844, 8.659], [8.244, 3.361, 13.517], [4.175, 7.852, 7.241], [10.364, 5.351, 6.873], [8.543, 8.26, 6.71], [1.026, 4.237, 7.016], [5.035, 6.794, 11.691], [5.508, 6.133, 13.159], [4.233, 2.712, 5.491], [6.931, 1.106, 11.165], [5.255, 3.833, 6.106], [4.84, 1.104, 15.839], [6.552, 0.75, 23.518], [7.06, 2.375, 19.496], [6.556, 4.25, 23.528], [1.301, 0.748, 23.519], [5.577, 0.721, 19.854], [2.597, 9.491, 23.15], [0.308, 7.159, 15.854], [6.725, 5.953, 19.525], [9.322, 2.498, 21.759], [5.406, 7.709, 19.872], [0.122, 0.512, 19.649], [0.336, 9.303, 17.672], [8.994, 7.75, 23.571], [6.6, 5.997, 21.567], [4.343, 4.074, 17.932], [5.771, 2.508, 17.99], [6.597, 9.5, 21.561], [1.482, 6.074, 19.584], [3.023, 0.533, 19.563], [2.69, 7.78, 19.456], [3.918, 4.394, 15.94], [6.602, 2.506, 21.565], [8.008, 0.563, 19.519], [9.52, 4.303, 18.287], [1.349, 5.994, 21.567], [2.599, 2.494, 23.153], [6.553, 7.751, 23.52], [6.838, 9.392, 19.446], [8.133, 5.981, 17.636], [7.849, 9.497, 23.145], [4.069, 9.493, 21.759], [10.435, 0.748, 22.045], [7.85, 2.496, 23.149], [5.495, 9.434, 17.912], [7.85, 5.997, 23.152], [2.598, 5.992, 23.154], [10.434, 7.747, 22.046], [3.742, 7.744, 23.577], [4.353, 0.75, 18.106], [3.747, 4.242, 23.579], [7.878, 4.297, 19.63], [5.183, 7.744, 22.049], [0.147, 7.777, 19.897], [4.072, 5.994, 21.766], [10.286, 0.812, 14.245], [1.301, 7.744, 23.522], [10.438, 4.247, 22.049], [2.697, 5.11, 18.37], [1.633, 9.72, 19.414], [8.994, 0.744, 23.57], [9.321, 9.498, 21.754], [5.27, 4.399, 19.846], [3.742, 0.739, 23.572], [1.352, 2.504, 21.566], [1.273, 1.832, 15.234], [0.18, 4.416, 19.899], [3.012, 7.103, 16.581], [4.14, 7.908, 18.117], [5.188, 4.246, 22.053], [8.748, 2.451, 18.148], [9.365, 0.485, 17.967], [2.968, 9.577, 17.504], [4.074, 2.497, 21.766], [1.348, 9.495, 21.563], [8.997, 4.245, 23.573], [5.183, 0.744, 22.047], [7.978, 7.614, 19.662], [9.453, 7.708, 18.238], [1.305, 4.247, 23.527], [0.449, 9.436, 14.616], [9.322, 5.997, 21.763], [1.362, 4.413, 14.623], [3.219, 2.41, 17.537], [1.623, 8.722, 16.104], [7.962, 4.945, 13.65], [6.845, 0.92, 15.096], [8.229, 9.272, 17.806], [6.795, 6.054, 16.833], [0.391, 3.277, 15.222], [3.278, 2.38, 15.561], [4.24, 6.469, 14.997], [9.648, 2.901, 14.205], [1.494, 5.494, 16.42], [0.154, 3.902, 16.684], [2.669, 6.442, 13.899], [6.356, 6.093, 15.424], [9.875, 7.716, 14.162], [5.516, 6.088, 17.777], [8.858, 0.718, 15.948], [0.236, 6.09, 18.018]]}, "structure_after_r2SCAN": {"cell_angstrom": [10.5, 10.5, 29.0], "elements": "O O Si O O Si O Si Si O O O Si O O O O O O O O O O Si O O O O O Si Si O Si Si O O O O Si O O O O Si Si O Si Si Si O O Si Si O Si O O O Si O O O Si O Si O O Si O O O Si O O Hf O O O Hf O Hf O O O O O O Hf O O Hf O O O O O Hf O Hf O Hf O Hf O Hf Hf O Hf Hf Hf O Hf O O Hf O O Hf O Hf O Hf O O O O O O O O Hf Hf O Hf O O O O Hf O Hf O O O O O Sc O Sc O Be Be Sc Sc O Sc O O O Sc O O O", "tags": "1011100100000111101111000110011001011110001000101000001011010010000110101212212112111221121111211222112222122221212121221122122111121112222112121111111111111111111", "positions_angstrom": [[7.692, 7.524, 13.93], [4.267, 9.809, 9.029], [2.107, 0.108, 11.829], [6.802, 2.619, 14.141], [0.763, 0.658, 12.499], [1.011, 0.326, 6.982], [6.202, 9.382, 7.109], [7.185, 10.447, 12.23], [4.406, 6.244, 7.451], [1.91, 1.123, 5.88], [3.037, 5.492, 7.841], [6.726, 3.792, 5.421], [10.164, 8.204, 6.869], [1.204, 6.521, 10.131], [8.271, 0.4, 13.323], [4.454, 8.463, 14.63], [8.288, 3.089, 11.898], [7.624, 4.59, 7.839], [2.029, 9.323, 10.75], [5.846, 10.27, 13.221], [3.191, 10.269, 13.023], [2.805, 1.024, 10.606], [8.337, 10.475, 8.099], [10.288, 6.881, 9.411], [7.386, 8.302, 9.148], [2.114, 4.099, 9.624], [7.65, 9.053, 11.585], [5.408, 3.419, 7.703], [9.9, 5.67, 8.405], [4.473, 9.285, 13.265], [6.844, 6.179, 13.969], [10.489, 1.35, 7.687], [3.357, 1.663, 6.407], [2.233, 5.363, 10.643], [8.288, 2.269, 6.768], [1.758, 4.707, 12.036], [3.762, 5.987, 10.908], [0.023, 6.44, 13.015], [7.662, 7.764, 10.607], [9.252, 4.658, 5.917], [2.946, 2.609, 7.688], [0.332, 9.541, 6.256], [6.462, 6.742, 10.987], [2.288, 4.052, 8.017], [7.985, 3.82, 6.449], [8.599, 2.178, 9.403], [7.558, 2.48, 10.61], [4.647, 9.438, 7.488], [2.772, 10.228, 9.574], [0.233, 6.815, 6.234], [1.908, 10.267, 8.206], [6.268, 4.406, 8.692], [8.918, 1.454, 8.006], [4.84, 5.424, 6.085], [1.313, 5.554, 13.342], [10.433, 8.205, 8.483], [4.598, 8.308, 11.959], [6.494, 3.62, 10.085], [7.622, 9.087, 7.763], [9.124, 7.07, 10.543], [4.16, 0.255, 6.635], [5.475, 5.844, 8.659], [8.073, 3.376, 13.485], [4.175, 7.852, 7.241], [10.364, 5.351, 6.873], [8.543, 8.26, 6.71], [1.026, 4.237, 7.016], [4.973, 6.76, 11.67], [5.379, 6.086, 13.134], [4.233, 2.712, 5.491], [6.874, 1.07, 11.09], [5.255, 3.833, 6.106], [4.631, 1.177, 15.788], [6.122, 0.804, 23.519], [6.687, 2.445, 19.51], [6.126, 4.304, 23.529], [0.871, 0.802, 23.52], [5.176, 0.777, 19.859], [2.167, 9.545, 23.151], [0.082, 7.155, 15.731], [6.326, 6.004, 19.539], [8.892, 2.552, 21.76], [4.983, 7.759, 19.876], [-0.269, 0.554, 19.638], [-0.045, 9.306, 17.687], [8.564, 7.804, 23.572], [6.17, 6.051, 21.568], [3.972, 4.128, 17.926], [5.401, 2.577, 18.021], [6.167, 9.554, 21.562], [1.075, 6.124, 19.575], [2.621, 0.6, 19.549], [2.266, 7.834, 19.406], [3.661, 4.438, 15.932], [6.172, 2.561, 21.566], [7.616, 0.633, 19.527], [9.15, 4.359, 18.24], [0.919, 6.048, 21.568], [2.169, 2.548, 23.154], [6.123, 7.805, 23.521], [6.438, 9.466, 19.461], [7.784, 6.047, 17.657], [7.419, 9.551, 23.146], [3.639, 9.547, 21.76], [10.005, 0.802, 22.046], [7.42, 2.55, 23.15], [5.113, 9.488, 17.923], [7.42, 6.051, 23.153], [2.168, 6.046, 23.155], [10.004, 7.801, 22.047], [3.312, 7.798, 23.578], [3.976, 0.801, 18.117], [3.317, 4.297, 23.58], [7.5, 4.362, 19.619], [4.753, 7.799, 22.05], [-0.269, 7.807, 19.925], [3.642, 6.049, 21.767], [10.134, 0.869, 14.192], [0.871, 7.798, 23.523], [10.008, 4.302, 22.05], [2.323, 5.173, 18.357], [1.248, 9.769, 19.421], [8.564, 0.799, 23.571], [8.891, 9.552, 21.754], [4.865, 4.479, 19.848], [3.312, 0.793, 23.573], [0.922, 2.558, 21.566], [1.078, 1.923, 15.186], [-0.225, 4.482, 19.869], [2.724, 7.159, 16.519], [3.767, 7.958, 18.112], [4.758, 4.301, 22.054], [8.367, 2.51, 18.136], [8.984, 0.542, 17.971], [2.611, 9.64, 17.491], [3.644, 2.551, 21.766], [0.918, 9.549, 21.564], [8.567, 4.299, 23.574], [4.753, 0.799, 22.048], [7.559, 7.679, 19.697], [9.036, 7.764, 18.29], [0.875, 4.301, 23.528], [0.2, 9.493, 14.64], [8.892, 6.051, 21.764], [1.099, 4.526, 14.599], [2.891, 2.458, 17.482], [1.27, 8.751, 16.147], [7.829, 4.963, 13.634], [6.633, 0.954, 15.044], [7.838, 9.34, 17.834], [6.463, 6.096, 16.851], [0.169, 3.343, 15.201], [3.081, 2.445, 15.505], [4.035, 6.484, 14.994], [9.457, 2.921, 14.2], [1.169, 5.55, 16.416], [-0.165, 3.958, 16.661], [2.552, 6.481, 13.794], [6.139, 6.006, 15.42], [9.672, 7.771, 14.066], [5.168, 6.163, 17.751], [8.599, 0.762, 15.932], [-0.131, 6.192, 17.977]]}, "run_times": ["melt and quench of 2 cells with the learned potential PET-MAD, 64 runs (163 atoms): 2,626 to 5,977 s each on 4 vCPUs (AMD EPYC, Intel Xeon).", "r²SCAN relaxation, 128 runs (163 atoms): 97 to 1,027 s each on 16 vCPUs (AMD EPYC, Intel Xeon).", "HSE06 single point, 4 runs (163 atoms): 608 to 987 s each on 16 vCPUs (AMD EPYC, Intel Xeon)."]}